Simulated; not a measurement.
{"series": "Loss of X from B(NEt2)X2 as a radical, in the gas", "what_changes": "the ligand X", "about": "These values are gathered from the members' own records, and the series may have further members that aren't given here. A pair of members is compared in the methods that have both. The methods disagree on it if two put it in opposite orders, each by more than any stated margin, and it's otherwise too close to tell if one is within that margin. Signs are counted likewise. A percentage is null where the mean size is within the margin. Agreement between methods doesn't show that they're right.", "quantities": [{"quantity": "the reaction's enthalpy at 298 K, in kJ/mol", "methods_and_checks": ["Single points, in Gaussian bases, on PBE0-D3(BJ) structures, with shared vibrational and spin–orbit terms. CCSD(T) is in a triple-zeta basis, with MP2's correction to quadruple zeta. A member may never have been made. The check that follows covers only the members that are marked as within it. On 36 measured main-group bond enthalpies (nearly all to H, halogens or alkyls, and none of them to Ga or In), ωB97M-V is off by a mean of 10 kJ/mol (3.1%), and passes the marks that were set beforehand."], "members": [{"member": "BH2(NEt2) (X = H)", "ωB97M-V": 449.7, "PBE0-D3(BJ)": 425.8, "r²SCAN-D4": 422.0, "ωB97M(2)": 445.7, "CCSD(T)": 443.6}, {"member": "BMe2(NEt2) (X = Me)", "ωB97M-V": 437.0, "PBE0-D3(BJ)": 414.5, "r²SCAN-D4": 393.1, "ωB97M(2)": 433.1, "CCSD(T)": 424.6}, {"member": "BCl2(NEt2) (X = Cl)", "ωB97M-V": 514.0, "PBE0-D3(BJ)": 495.8, "r²SCAN-D4": 488.8, "ωB97M(2)": 506.8, "CCSD(T)": 498.4}], "agreement": {"margin": 4.0, "all methods": {"on_each_member's_sign": {"agree": 3, "disagree": 0}, "on_each_pair's_order": {"agree": 3, "disagree": 0}}, "PBE0-D3(BJ) against ωB97M-V": {"on_each_member's_sign": {"agree": 3, "disagree": 0}, "on_each_pair's_order": {"agree": 3, "disagree": 0}, "mean_difference": -21.5, "mean_absolute_difference_as_percent_of_the_mean_size": 4.6, "mean_absolute_difference_in_changes_between_members_as_percent_of_their_mean_size": 7.4}, "r²SCAN-D4 against ωB97M-V": {"on_each_member's_sign": {"agree": 3, "disagree": 0}, "on_each_pair's_order": {"agree": 3, "disagree": 0}, "mean_difference": -32.3, "mean_absolute_difference_as_percent_of_the_mean_size": 6.9, "mean_absolute_difference_in_changes_between_members_as_percent_of_their_mean_size": 24.3}, "ωB97M(2) against ωB97M-V": {"on_each_member's_sign": {"agree": 3, "disagree": 0}, "on_each_pair's_order": {"agree": 3, "disagree": 0}, "mean_difference": -5.03, "mean_absolute_difference_as_percent_of_the_mean_size": 1.1, "mean_absolute_difference_in_changes_between_members_as_percent_of_their_mean_size": 4.3}, "CCSD(T) against ωB97M-V": {"on_each_member's_sign": {"agree": 3, "disagree": 0}, "on_each_pair's_order": {"agree": 3, "disagree": 0}, "mean_difference": -11.4, "mean_absolute_difference_as_percent_of_the_mean_size": 2.4, "mean_absolute_difference_in_changes_between_members_as_percent_of_their_mean_size": 12.3}}}, {"quantity": "the length of the bond that breaks, in Å", "methods_and_checks": ["Relaxed in PBE0-D3(BJ), in the DFT code. On 33 measured gas-phase bond lengths, PBE0-D3(BJ) is off by a mean of 0.009 Å (0.5%), and passes the marks that were set beforehand."], "members": [{"member": "BH2(NEt2) (X = H)", "PBE0-D3(BJ)": 1.198}, {"member": "BMe2(NEt2) (X = Me)", "PBE0-D3(BJ)": 1.583}, {"member": "BCl2(NEt2) (X = Cl)", "PBE0-D3(BJ)": 1.77}]}]}